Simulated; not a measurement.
{"formula": "Na4NpSe5", "space_group": "I4/m", "property": "orbital make-up of the electronic states", "method": {"name": "r²SCAN+rVV10, with Löwdin's projections of the states", "program": "our DFT code", "known_error": "In our tests on 61 crystals, our DFT code and VASP agreed within 0.05 eV on a centre and 1 point on a share nine times in ten, but another choice of orbitals often changes a share by 10 to 60% of itself, and typically moves a centre by 0.1 eV, or by 0.3 for an early metal's d and 0.7 for a metal's p."}, "notes": ["Our DFT code projects the states on free atoms' orbitals, made orthogonal by Löwdin's method, and our own script averages over energy, so counts and shares are approximate.", "A shell's centre is the mean energy of the middle 80% of its filled states, over all its element's atoms, and its marks are the means around their 10% and 90% points. Its count includes its share of the bonds, so a formally empty shell has one too.", "Energies are from the valence-band top, and states are counted down to −12 eV, or −17 for Np 6d and Se 4p. A shell may have gaps between its marks, so its centre is a mean and needn't be a level. Weight in a distant band can pull a mark far out, and the centre too.", "In reality the 5f states of Np are much changed by spin–orbit coupling and by correlation, which are left out, so their figures are only a rough guide.", "The shares of the highest filled and the lowest empty state are means over any states that are degenerate with them. Those within 0.3 eV can differ, since a flatter band nearby can outweigh that state.", "The rest of the states lies in shells that aren't named, such as most elements' outer s, or in no orbital, as between the atoms. Most metals' empty p shells aren't projected on, so their neighbours' counts and shares take in part of that weight.", "The d shell of Np is wide enough to take in part of the neighbours' states, so its weight in the filled states can be too high.", "These states are calculated without spin–orbit coupling, which would split Se 4p, and could mix or swap the make-up of the band edges.", "The remaining notes are on the crystal's structure and ground state.", "A partly filled 5f shell has several states in r²SCAN, and a calculation can end in one that is up to 0.1 eV per atom above the lowest, with another gap and another ranking of the magnetic orders.", "The ground state's moments on neptunium are the spins alone, without the orbital moments that spin–orbit coupling brings. The real moments on neptunium, and their order, may be quite different, or they may vanish.", "r²SCAN puts the filled 5f levels of neptunium too high and the empty ones too low, so the real gap may be much wider than r²SCAN's.", "The ground state's band edges weren't searched for again with spin–orbit coupling, so its gap with that may be too wide. The ground state's two gaps alone don't show whether spin–orbit coupling has inverted the bands.", "r²SCAN+rVV10 can choose the wrong magnetic order, or give one to a crystal that really has none."], "structure": {"cell": {"a": 9.266, "c": 5.742}, "sites": [["Na", "8h", 0.1983, 0.402, 0], ["Np", "2a", 0, 0, 0], ["Se", "2b", 0, 0, 0.5], ["Se", "8h", 0.0874, 0.7266, 0]], "relaxed_in": "r²SCAN+rVV10", "starting_structure": "a calculated one, made by putting other elements into a structure from the Materials Project or the Crystallography Open Database and relaxing it with the learned potential PET-OMat"}, "values": {"filled_shells": {"Np 6d": {"electrons_per_atom": 2.7, "centre_eV": null, "lower_mark_eV": null, "upper_mark_eV": -1.4}, "Np 5f": {"electrons_per_atom": 3.9, "centre_eV": -1.21, "lower_mark_eV": -1.8, "upper_mark_eV": -0.8}, "Se 4p": {"electrons_per_atom": 4.7, "centre_eV": -1.53, "lower_mark_eV": -2.8, "upper_mark_eV": -0.4}}, "shares_within_0.3_eV_of_the_valence_band_top_percent": {"Se 4p": 96, "Np 5f": 2, "the rest": 1}, "shares_within_0.3_eV_of_the_conduction_band_bottom_percent": {"Np 5f": 63, "Se 4p": 31, "Np 6d": 2, "the rest": 4}, "shares_of_the_highest_filled_state_percent": {"Se 4p": 97, "Np 5f": 1, "the rest": 1}, "shares_of_the_lowest_empty_state_percent": {"Np 5f": 69, "Se 4p": 23, "Np 6d": 4, "the rest": 4}}, "ground_state": {"method": "r²SCAN+rVV10", "program": "our DFT code", "energy_above_hull_meV_per_atom": 100, "magnetic_order": "antiferromagnetic"}, "notes_on_the_results": {"notes": ["Part of Np 6d lies far down, among the s bands, which pull its lower mark down to −11.8 eV, and can pull its centre too, which comes out at −3.73 eV, so neither is given as a value."]}, "run_times": {"this_property": ["Our DFT code, r²SCAN+rVV10 single point with density of states (20 atoms, 75 k-points, 486-point k-mesh for the density of states, spin-polarised): 12 min on 16 vCPUs (Intel Xeon)."]}}